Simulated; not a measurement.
{"formula": "Y2GeAt2", "space_group": "R-3m", "property": "one free layer's structure and bands, and the energy to peel it off the crystal", "method": {"name": "r²SCAN+rVV10, with HSE06 for the gap that is marked so", "program": "dft", "known_error": "In our tests its exfoliation energies lay within the wide scatter of measurements for three crystals and 35% under the one measurement for a fourth, the gaps of 11 monolayers were on average a fifth narrower than tunnelling spectra give on a substrate (which itself narrows them), and the ionisation energies of three dichalcogenides were within 0.15 eV of the usual values on a substrate, so that with the narrow gaps their affinities came out 0.4 to 0.6 eV too large, while wide-gap BN's ionisation energy was 1.5 eV too small. Those tests were all without HSE06."}, "notes": ["The layer's other figures leave out spin–orbit coupling.", "The layer was relaxed with about 14 Å of vacuum between its images, keeping its symmetry, and wasn't tested for distortions or unstable vibrations. Its cell is converged to about 0.3% by its stress, with any steps made between relaxations in fixed cells.", "The space group and the ground state are the bulk crystal's, as are the sizes of the errors in the later notes, though their warnings about the method hold for the layer too.", "The remaining notes are on the crystal's structure and ground state.", "Nearly all the compounds of At from which the hull is built are copies of like elements' compounds, so a missing competing phase is likelier than usual.", "Spin–orbit coupling, left out unless a result names it, is strong in At. In our r²SCAN tests it raised four astatides' formation energies by 0.2 eV per At atom, lowered KAtF₄'s by as much, and narrowed the astatides' gaps by up to 0.9 eV.", "With spin–orbit coupling a gap in r²SCAN+rVV10 is usually too narrow, so it needn't be nearer the real one than the gap without."], "caution": "Some of these results are doubtful; see the notes after them.", "values": {"exfoliation_energy_meV_per_Å2": 15.1, "exfoliation_energy_meV_per_atom": 47, "layer_band_gap_eV": 0.42, "layer_gap_is_direct": false, "layer_least_direct_gap_eV": 0.85, "layer_valence_top_at": "Γ", "layer_conduction_bottom_at": "M", "layer_band_gap_hse06_eV": 0.61, "layer_band_gap_with_spin_orbit_eV": 0.06, "layer_ionisation_energy_eV": 4.53, "layer_electron_affinity_eV": 4.11, "layer_magnetic_order": "none", "layer_thickness_between_outermost_nuclei_Å": 7.3, "layer_strain_when_freed_percent": 0.0, "layer_spacing_in_the_crystal_Å": 10.8, "shortest_contact_between_layers_Å": 4.28}, "structure": {"free_layer": {"layer_group_in_its_standard_setting": "p-3m1", "cell": {"a": 4.255, "b": 4.255, "gamma": 120.0}, "columns": ["element", "x", "y", "height_Å"], "atoms": [["Y", 0.6667, 0.3333, -1.536], ["Y", 0.3333, 0.6667, 1.536], ["Ge", 0.0, 0.0, 0.0], ["At", 0.3333, 0.6667, -3.649], ["At", 0.6667, 0.3333, 3.649]], "relaxed_in": "r²SCAN+rVV10"}, "bulk_crystal": {"cell": {"a": 4.255, "c": 32.392}, "sites": [["Y", "6c", 0, 0, 0.3807], ["Ge", "3a", 0, 0, 0], ["At", "6c", 0, 0, 0.2207]], "relaxed_in": "r²SCAN+rVV10", "starting_structure": "a guess, made by putting other elements into another crystal's structure, with its cell estimated from like compounds, by learned potentials and a fit to DFT's volumes"}}, "ground_state": {"method": "r²SCAN+rVV10", "program": "dft", "energy_above_hull_meV_per_atom": 0, "magnetic_order": "none"}, "notes_on_the_results": {"notes": ["Where the edges lie is less sure than the gap, since other valleys may come close.", "In HSE06, by the DFT code, at the same positions and without spin–orbit coupling, the layer's gap is 0.61 eV, indirect by 0.49 eV. The crystal's gap in HSE06 is 0.56 eV.", "In the DFT code's r²SCAN+rVV10, the layer's gap is 0.06 eV with spin–orbit coupling and 0.42 eV without. The gaps alone don't show whether it has inverted the bands.", "The shortest contact between the crystal's layers is At–At, which may be partly a chemical bond, unlike those in the van der Waals crystals of our tests.", "The remaining notes are on the crystal's structure and ground state.", "In r²SCAN+rVV10, a gap as narrow as this crystal's is often half the real one, or less.", "Spin–orbit coupling takes the ground state's density of states at the Fermi level from 0.00 to 0.03 per eV per atom."]}, "run_times": {"this_property": ["r²SCAN+rVV10 single point, 5 runs (5 atoms): from 15 s (36 k-points, cell with vacuum) to 39 s (256 k-points) on 4 vCPUs (Intel Xeon), summing to 2.2 min.", "r²SCAN+rVV10 single point (5 atoms, 256 k-points): 18 s on 16 vCPUs (Intel Xeon).", "r²SCAN+rVV10 relaxation in a fixed cell (5 atoms, 64 k-points, cell with vacuum, 2 steps): 41 s on 4 vCPUs (Intel Xeon).", "r²SCAN+rVV10 single point with band energies, 4 runs (5 atoms, 64 k-points, cell with vacuum): from 26 s to 42 s (both of those: bands at 71 k-points) on 4 vCPUs (Intel Xeon), summing to 2.2 min.", "HSE06 single point with band energies, 2 runs (5 atoms, bands at 1 k-point): 25 s (100 k-points) and 75 s (98 k-points, cell with vacuum) on 16 vCPUs (Intel Xeon).", "r²SCAN+rVV10+SOC single point with band energies, 2 runs (5 atoms, 36 k-points, cell with vacuum): 32 s (bands at 10 k-points) and 6.5 min (with a search for the band edges over many further k-points) on 16 vCPUs (Intel Xeon).", "Together these used 2.7 vCPU-hours."]}}